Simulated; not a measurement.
{"formula": "BaAg2GeSe2S2", "space_group": "C2", "property": "spin–orbit splittings at the band edges", "method": {"name": "r²SCAN with spin–orbit coupling", "program": "dft", "known_error": "In our tests on 11 semiconductors with no atom heavier than tellurium, r²SCAN's split-off energies were typically 5% under the measured ones (in Carrier and Wei, arXiv:cond-mat/0403409), while its gaps are usually too narrow, and its spin splittings have had only one test against measurement (Sakano et al., arXiv:1205.3005)."}, "notes": ["The bands, and so the gap, were made self-consistent with spin–orbit coupling, with no atom moved.", "Coordinates of k are in the reciprocal axes of the conventional cell.", "The remaining notes are on the crystal's structure and ground state.", "r²SCAN+rVV10 puts Cu's and Ag's filled d levels too high, so such a compound's gap is typically 0.6 to 1.1 eV too narrow, and can close."], "caution": "Some of these results are doubtful; see the notes after them.", "structure": {"cell": {"a": 10.665, "b": 6.97, "c": 6.965, "beta": 130.15}, "sites": [["Ag", "4c", 0.2494, 0, 0.2636], ["Ba", "2a", 0, 0.5124, 0], ["Ge", "2b", 0, 0.9894, 0.5], ["Se", "4c", 0.1561, 0.1923, 0.8527], ["S", "4c", 0.1586, 0.8083, 0.4717]], "relaxed_in": "r²SCAN+rVV10", "starting_structure": "a calculated one from the Open Quantum Materials Database"}, "values": {"r²SCAN_gap_without_the_coupling_eV": 0.69, "r²SCAN_gap_with_the_coupling_eV": 0.69, "valence_top_at": "zone-boundary point k = (1, 0, 0)", "conduction_bottom_at": "Γ", "valence_spin_splitting_meV": 0, "valence_spin_splitting_coefficient_α_eV_Å": 0.09, "conduction_spin_splitting_meV": 0, "conduction_spin_splitting_coefficient_α_eV_Å": 0.09}, "ground_state": {"method": "r²SCAN+rVV10", "program": "dft", "energy_above_hull_meV_per_atom": 7, "magnetic_order": "none"}, "notes_on_the_results": {"notes": ["r²SCAN's gap with the coupling, 0.69 eV, is well under HSE06's with spin–orbit coupling, 1.24, which can make the spin splittings many times too large.", "Without the coupling, neither edge is a threefold level that lies clear of the other bands, so no split-off energy is given.", "Spins at the valence edge: the band's two branches lie within 1 meV of each other. Near the zone-boundary point k = (1, 0, 0) they part by 2αk, with a linear coefficient α of 0.09 eV Å roughly across [1 0 1] and next to nothing along it. The spins turn the opposite way to k as k goes round the point, in Dresselhaus's pattern. Their component along any one axis makes up at most 55% of their squared length, with each direction of k weighted by its splitting squared. Rashba's pattern makes up 15% of the spins' squared length, with the same weights.", "Spins at the conduction edge: the band's two branches lie within 1 meV of each other. Near Γ they part by 2αk, with a linear coefficient α of 0.09 eV Å roughly along [1 0 3] and under 0.05 across it. The spins mix Rashba's pattern with Dresselhaus's. Their component along any one axis makes up at most 72% of their squared length, with each direction of k weighted by its splitting squared. Rashba's pattern makes up 57% of the spins' squared length, with the same weights."]}, "run_times": {"this_property": ["r²SCAN single point, 2 runs (8 atoms): 11 s (60 k-points) and 20 s (192 k-points) on 4 vCPUs (AMD EPYC).", "r²SCAN single point with band energies (8 atoms, 5×5×5 k-mesh, bands at 164 k-points): 11 s on 16 vCPUs (AMD EPYC).", "r²SCAN single point with band energies (8 atoms, 5×5×5 k-mesh, bands at 10 k-points): 18 s on 4 vCPUs (AMD EPYC).", "r²SCAN+SOC single point with band energies (8 atoms, 72 k-points, with a search for the band edges over many further k-points): 38 s on 16 vCPUs (AMD EPYC).", "Together these used 16 vCPU-minutes."]}}